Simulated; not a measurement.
{"formula": "K3LiAuO4", "space_group": "C2/c", "property": "Bader charges", "method": {"name": "r²SCAN, with Bader's analysis of the density", "program": "our DFT code", "known_error": "In our tests on over 100 crystals, our DFT code's and VASP's mean charges of an element differed by 0.01 e in the median, and by about 0.3 e at most, in perchlorates, where our DFT code's match a calculation with all the electrons."}, "notes": ["A Bader charge is not an oxidation state: in a salt it's usually smaller, and in an alloy it also counts how the atoms share the space.", "Our own script averages the atoms' charges, and gives any maximum of the density on a bond between two like atoms of a non-metal or metalloid to those atoms.", "Electrons between the atoms, as in an electride, count as an atom's unless the density has a maximum there.", "The values leave out spin–orbit coupling.", "The remaining notes are on the crystal's structure and ground state.", "Without a U, r²SCAN can turn an insulating oxide or halide with moments into a metal.", "r²SCAN can give a metal moments that are too large, or that the real one lacks, and can choose the wrong order."], "structure": {"cell": {"a": 10.827, "b": 9.52, "c": 5.887, "beta": 104.56}, "sites": [["K", "4e", 0, 0.0954, 0.25], ["K", "8f", 0.1527, 0.4089, 0.4792], ["Li", "4e", 0, 0.7719, 0.25], ["Au", "4c", 0.25, 0.25, 0], ["O", "8f", 0.0845, 0.3241, 0.0305], ["O", "8f", 0.1553, 0.1352, 0.73]], "relaxed_in": "r²SCAN", "starting_structure": "a calculated one from the Open Quantum Materials Database"}, "values": {"mean_charges_e": {"K": 0.83, "Li": 0.88, "Au": 1.07, "O": -1.11}, "mean_basin_volumes_Å3": {"K": 19.2, "Li": 2.8, "Au": 20.0, "O": 16.6}}, "ground_state": {"method": "r²SCAN", "program": "our DFT code", "energy_above_hull_meV_per_atom": 21, "magnetic_order": "ferromagnetic"}, "run_times": {"this_property": ["Our DFT code, r²SCAN single point with Bader charges (18 atoms, 360 k-points, spin-polarised): 93 s on 16 vCPUs (Intel Xeon)."]}}